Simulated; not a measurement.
{"formula": "BaIrAuBi2", "space_group": "P2_1/m", "property": "Bader charges", "method": {"name": "r²SCAN+rVV10, with Bader's analysis of the density", "program": "our DFT code", "known_error": "In our tests on over 100 crystals, our DFT code's and VASP's mean charges of an element differed by 0.01 e in the median, and by about 0.3 e at most, in perchlorates, where our DFT code's match a calculation with all the electrons."}, "notes": ["Sites are numbered by element in the order of the structure's list, and are given only where an element's atoms differ by 0.05 e or more.", "A Bader charge is not an oxidation state: in a salt it's usually smaller, and in an alloy it also counts how the atoms share the space.", "Our own script averages the atoms' charges, and gives any maximum of the density on a bond between two like atoms of a non-metal or metalloid to those atoms.", "Electrons between the atoms, as in an electride, count as an atom's unless the density has a maximum there.", "The values leave out spin–orbit coupling."], "values": {"mean_charges_e": {"Ba": 1.3, "Ir": -1.07, "Au": -0.65, "Bi": 0.21}, "charges_of_unlike_sites_e": {"Bi1": 0.12, "Bi2": 0.29}, "mean_basin_volumes_Å3": {"Ba": 26.6, "Ir": 26.6, "Au": 26.3, "Bi": 26.3}}, "structure": {"cell": {"a": 4.957, "b": 4.916, "c": 10.847, "beta": 91.35}, "sites": [["Ba", "2e", 0.2374, 0.25, 0.2462], ["Ir", "2e", 0.2551, 0.25, 0.6112], ["Au", "2e", 0.7947, 0.25, 0.9997], ["Bi", "2e", 0.2872, 0.25, 0.8578], ["Bi", "2e", 0.7495, 0.25, 0.5008]], "relaxed_in": "r²SCAN+rVV10", "starting_structure": "a calculated one from the Open Quantum Materials Database"}, "ground_state": {"method": "r²SCAN+rVV10", "program": "our DFT code", "energy_above_hull_meV_per_atom": 109, "magnetic_order": "none"}, "run_times": {"this_property": ["Our DFT code, r²SCAN+rVV10 single point with Bader charges (10 atoms, 360 k-points): 18 s on 16 vCPUs (AMD EPYC)."]}}